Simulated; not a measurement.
{"formula": "Cs3Ta2AsS11", "space_group": "P2_1/c", "property": "refractive index and optical absorption", "method": {"name": "r²SCAN+rVV10 by independent particles, moved to HSE06's gap, without excitons, local fields, phonons or spin–orbit coupling", "program": "dft", "known_error": "In our tests on 54 crystals with direct gaps over 1.2 eV, it missed the refractive index measured below the gap by 3% on average, while Abbe numbers were about a quarter too high, and absorption near the edge was often only half the measured."}, "notes": ["The onsets share the error of HSE06's gap. In our tests on 150 semiconductors to which it gave 1 to 4 eV, HSE06 missed the measured gap by 0.3 eV on average, and was up to about 1 eV too narrow in ionic ones.", "Coordinates of k are in the reciprocal axes of the conventional cell.", "The remaining notes are on the crystal's structure and ground state.", "The gap in r²SCAN+rVV10 is typically 20 to 30% too narrow, by our tests."], "structure": {"cell": {"a": 9.626, "b": 13.636, "c": 16.361, "beta": 116.82}, "sites": [["Cs", "4e", 0.0534, 0.0977, 0.1844], ["Cs", "4e", 0.1857, 0.5773, 0.96], ["Cs", "4e", 0.4382, 0.0423, 0.8103], ["Ta", "4e", 0.0936, 0.1943, 0.9036], ["Ta", "4e", 0.4477, 0.2049, 0.5779], ["As", "4e", 0.2683, 0.7004, 0.1928], ["S", "4e", 0.0242, 0.6351, 0.1254], ["S", "4e", 0.0592, 0.1402, 0.7677], ["S", "4e", 0.1506, 0.0534, 0.005], ["S", "4e", 0.1896, 0.2038, 0.5766], ["S", "4e", 0.1766, 0.6586, 0.6181], ["S", "4e", 0.2968, 0.1752, 0.41], ["S", "4e", 0.2989, 0.7106, 0.3375], ["S", "4e", 0.3419, 0.1106, 0.9951], ["S", "4e", 0.3689, 0.2278, 0.1897], ["S", "4e", 0.4721, 0.5527, 0.8762], ["S", "4e", 0.4858, 0.7375, 0.0492]], "relaxed_in": "r²SCAN+rVV10", "starting_structure": "a calculated one from the Materials Cloud three-dimensional crystals database, as copied in the data set Massive Atomic Diversity"}, "values": {"refractive_index_at_long_wavelengths": 2.31, "electronic_permittivity": 5.34, "refractive_index_at_589_nm": 2.47, "refractive_index_at_589_nm_by_polarisation": {"along b": 2.34, "at 21° from c": 2.41, "at 48° from a": 2.63}, "birefringence_at_long_wavelengths": 0.215, "birefringence_at_589_nm": 0.292, "abbe_number": 9.5, "onset_of_direct_absorption_at_1_per_μm_eV": 2.83, "onset_above_band_gap_eV": 0.08, "onset_of_direct_absorption_at_10_per_μm_eV": 3.15, "direct_absorption_at_589_nm_per_μm": 0, "efficiency_of_an_ideal_solar_cell_0.5_μm_thick_by_direct_absorption_percent": 6.4}, "ground_state": {"method": "r²SCAN+rVV10", "program": "dft", "energy_above_hull_meV_per_atom": 0, "magnetic_order": "none"}, "notes_on_the_results": {"notes": ["Every transition is moved up by 0.70 eV, which makes the least direct gap 2.77 eV, as in HSE06. That is also its band gap, to within 0.02 eV.", "The transition across r²SCAN+rVV10's least direct gap, at the zone-boundary point k = (0.5, 0, 0), is forbidden or nearly so: its Kane energy 2|p|²/m is under 0.01 eV. The first transition at that point whose mean Kane energy is 1 eV or more lies 1.15 eV higher.", "Some polarisation reaches 1 per μm at 2.81 eV, and at 2.93 eV all of them do, a spread of 0.12 eV. The first polarisation lies at 4° from a and the last at 6° from c, 73° apart.", "Up to 10 eV, the mean ε₂, smoothed by 0.1 eV, has peaks of 6.2 at 4.5 eV, 5.5 at 6.2 eV, 5.8 at 6.8 eV and 5.6 at 7.7 eV.", "Sunlight (AM1.5G) offers 3.5 mA/cm² above the band gap of 2.75 eV, of which a film 500 nm thick on a mirror, with no reflection at its front, absorbs 2.9. With only the radiative loss of a perfect absorber with that gap, a film's efficiency would be 6.4%."]}, "run_times": {"this_property": ["HSE06 single point with band energies (68 atoms, 2 k-points, bands at 7 k-points): 2.5 min on 32 vCPUs (Intel Xeon).", "r²SCAN+rVV10 single point with independent-particle optics (68 atoms, 12 k-points, 645 bands, k·p interpolation between the k-points): 2.5 min on 16 vCPUs (AMD EPYC).", "r²SCAN+rVV10 single point with independent-particle optics (68 atoms, 12 k-points, 1 k-point for the optics, 162 empty bands): 77 s on 16 vCPUs (AMD EPYC).", "Together these used 2.3 vCPU-hours."]}}